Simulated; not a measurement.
{"material": "LiAl", "structure_type": "B32", "space_group": "Fd-3m (227)", "method": "Plane-wave PAW DFT, on a perfect, fully ordered crystal. r²SCAN, PBEsol and RPBE each relaxed it at 0 K within its space group, and searched its primitive cell for a lower electronic or magnetic state. Each keeps its own lattice. The main method is r²SCAN, whose lattice and moments any further method takes, with no such search. Spin–orbit coupling is left out unless it's named. The linearised Boltzmann equation was solved with harmonic phonons and their couplings from density-functional perturbation theory. It leaves out thermal expansion, anharmonicity, defects, and scattering by other electrons or by spins. A mean resistivity is that of the mean conductivity. A mean free path is the Fermi surface's ρλ over the resistivity, unless it's weighted by the current.", "lab_check": "This method missed its lab check. At room temperature the main method differed from the measured phonon-limited resistivities of 10 compounds by a factor of 1.6 on average (7 too low). Studies of one compound can differ by 70%. It differed from 16 less certain values, most of which include defects' resistance, by a factor of 1.9 on average (15 too low).", "conventional_cell_by_method": {"r²SCAN": {"a_A": 6.3437}, "PBEsol": {"a_A": 6.3186}, "RPBE": {"a_A": 6.4137}}, "primitive_cell_in_r²SCAN": {"vectors_A": [[0.0, 3.1718, 3.1718], [3.1718, 0.0, 3.1718], [3.1718, 3.1718, 0.0]], "fractional_sites": [["Li", 0.75, 0.75, 0.75], ["Li", 0.5, 0.5, 0.5], ["Al", 0.25, 0.25, 0.25], ["Al", 0.0, 0.0, 0.0]]}, "by_method": {"r²SCAN": {"resistivity_uohm_cm": {"295 K": 38.4, "373 K": 47.5, "673 K": 69.5}, "at_295_K": {"mean_free_path_nm": 10.9, "current_weighted_mean_free_path_nm": 14.2}, "on_the_0_K_Fermi_surface": {"electron_phonon_coupling": 0.224, "transport_coupling": 0.253, "log_mean_phonon_meV": 21.4, "squared_plasma_energy_eV2": 6.48}}, "PBEsol": {"resistivity_uohm_cm": {"295 K": 33.7, "373 K": 42.6, "673 K": 64.7}, "at_295_K": {"mean_free_path_nm": 9.12, "current_weighted_mean_free_path_nm": 11.7}, "on_the_0_K_Fermi_surface": {"electron_phonon_coupling": 0.276, "transport_coupling": 0.311, "log_mean_phonon_meV": 19.9, "squared_plasma_energy_eV2": 9.35}}, "RPBE": {"resistivity_uohm_cm": {"295 K": 35.3, "373 K": 44.5, "673 K": 68.1}, "at_295_K": {"mean_free_path_nm": 9.06, "current_weighted_mean_free_path_nm": 11.5}, "on_the_0_K_Fermi_surface": {"electron_phonon_coupling": 0.277, "transport_coupling": 0.309, "log_mean_phonon_meV": 19.3, "squared_plasma_energy_eV2": 8.97}}}, "mean_resistivity_at_295_K": {"range_across_methods_as_percent_of_their_mean": 13.0, "over_copper's_in_the_same_functional": {"r²SCAN": 23.2, "PBEsol": 20.8, "RPBE": 18.9}}, "convergence_in_r²SCAN_at_295_K": {"meshes": {"electrons": [16, 16, 16], "phonons": [4, 4, 4], "scattering": [16, 16, 16]}, "compared_with": "only a scattering mesh of half the divisions", "largest_change_of_the_resistivity_along_an_axis_percent": -0.9}, "run_times": ["r²SCAN relaxation of the crystal, with a search for lower electronic states, in the DFT code (4 atoms): 18 s on 16 vCPUs (AMD EPYC).", "PBEsol relaxation of the crystal, with a search for lower electronic states, in the DFT code (4 atoms): 13 s on 32 vCPUs (AMD EPYC).", "RPBE relaxation of the crystal, with a search for lower electronic states, in the DFT code (4 atoms): 16 s on 32 vCPUs (AMD EPYC).", "r²SCAN phonons and phonon-limited resistivity, in the DFT code, 2 runs (4 atoms): 257 to 353 s each on 32 vCPUs (AMD EPYC).", "PBEsol phonons and phonon-limited resistivity, in the DFT code, 2 runs (4 atoms): 170 to 192 s each on 32 vCPUs (AMD EPYC).", "RPBE phonons and phonon-limited resistivity, in the DFT code, 2 runs (4 atoms): 186 to 208 s each on 32 vCPUs (AMD EPYC, Intel Xeon)."]}